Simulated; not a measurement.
{"formula": "CsGaAsH", "space_group": "P3m1", "property": "Bader charges", "method": {"name": "r²SCAN+rVV10, with Bader's analysis of the density", "program": "our DFT code", "known_error": "In our tests on over 100 crystals, our DFT code's and VASP's mean charges of an element differed by 0.01 e in the median, and by about 0.3 e at most, in perchlorates, where our DFT code's match a calculation with all the electrons."}, "notes": ["A Bader charge is not an oxidation state: in a salt it's usually smaller, and in an alloy it also counts how the atoms share the space.", "Our own script averages the atoms' charges, and gives any maximum of the density on a bond between two like atoms of a non-metal or metalloid to those atoms.", "The remaining notes are on the crystal's structure and ground state.", "The gap in r²SCAN+rVV10 is typically 20 to 30% too narrow, by our tests."], "values": {"mean_charges_e": {"Cs": 0.75, "Ga": 0.76, "As": -0.99, "H": -0.52}, "mean_basin_volumes_Å3": {"Cs": 35.5, "Ga": 17.4, "As": 33.9, "H": 9.4}}, "structure": {"cell": {"a": 4.12, "c": 6.543}, "sites": [["Cs", "1a", 0, 0, 0], ["Ga", "1b", "1/3", "2/3", 0.4609], ["As", "1c", "2/3", "1/3", 0.5793], ["H", "1b", "1/3", "2/3", 0.2141]], "relaxed_in": "r²SCAN+rVV10", "starting_structure": "a calculated one from the Alexandria database"}, "ground_state": {"method": "r²SCAN+rVV10", "program": "our DFT code", "energy_above_hull_meV_per_atom": 0, "magnetic_order": "none"}, "run_times": {"this_property": ["Our DFT code, r²SCAN+rVV10 single point with Bader charges (4 atoms, 450 k-points): 14 s on 4 vCPUs (Intel Xeon)."]}}